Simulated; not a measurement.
{"formula": "MoO2", "space_group": "P4_2/mnm", "property": "lattice thermal conductivity", "of": {"temperature_K": 600}, "method": {"name": "the phonons' Boltzmann equation with three-phonon, four-phonon and isotope scattering but none by electrons or spins, and wave-like tunnelling between branches, on forces from r²SCAN+U", "program": "The DFT code, phono3py 4.13 and FourPhonon 1.3, with our own scripts for the force constants", "known_error": "Our test against measurement left out runs that failed such a check."}, "notes": ["The supercells' electrons are smeared by 0.2 eV, which weakens any anomaly that comes from the Fermi surface.", "Wavevectors q are in the reciprocal axes of the conventional cell.", "The remaining notes are on the crystal's structure and ground state.", "r²SCAN+U can choose the wrong magnetic order, or give one to a crystal that really has none."], "caution": "Some of these results are doubtful; see the notes after them.", "values": {"conductivity_W_per_m_K": null}, "structure": {"cell": {"a": 4.655, "c": 3.201}, "sites": [["Mo", "2a", 0, 0, 0], ["O", "4f", 0.3033, 0.3033, 0]], "relaxed_in": "r²SCAN+U (U = 2.7 eV on Mo)", "starting_structure": "a calculated one from the Materials Project"}, "ground_state": {"method": "r²SCAN+U", "program": "dft", "energy_above_hull_meV_per_atom": 0, "magnetic_order": "ferromagnetic"}, "notes_on_the_results": {"notes": ["The conductivity isn't settled, since the fitted force constants miss the cubic forces by 27.3%, where the limit is 25%. That is a failure of the fit, which in a magnet or a metal can come of the electrons changing their state as the atoms move.", "The solution itself came to 16.2 W/(m K), as a mean over directions. That and the figures below may be far off, and count as no values. The force constants were fitted to the forces in 54 randomly displaced supercells, without the long-range forces of Born charges, which need a gap.", "By direction, the solution came to 13.0 W/(m K) in the plane of a and b, and 22.4 along c.", "The forces are those of its ferromagnetic order at 0 K. Its spins or orbitals then have less symmetry than the crystal, so the fit averages the force constants over their domains, and misses the harmonic forces by 4.5%. Heat that the spins carry is left out, and so is their scattering of phonons. In r²SCAN+U the crystal has no gap, or one of under 0.1 eV. Heat that electrons carry, which is most of a good metal's, is left out, and so is their scattering of phonons. In our test, InAs, InSb and black phosphorus, whose calculated gaps are under 0.1 eV, came within 13% of their measured conductivities. Cu, TiC and θ-TaN came within 15% of the lattice's part in published calculations that have that scattering, but W was 4 times as high. Al was about 2 to 3.5 times as high as published even without it.", "The heat capacity is 3.34 MJ/(m³ K). In displacements as large as classical thermal motion's, the cubic forces are 19% of the harmonic ones. The strongest bonds set that figure, which says little of a loosely held atom. Over all the modes, most of which carry little heat, the phonons' widths are on average 1.6% of their frequencies. Four-phonon collisions make 5% of the scattering of those that carry the heat.", "Half of the heat is carried by phonons below 111 cm⁻¹, and nine tenths below 265, in a spectrum that reaches 607. Half is carried by free paths of over 24 nm, in modes that hold 2.2% of the heat capacity. Half is carried by phonons that are faster than 4.0 km/s, and half by those that live longer than 5.0 ps. These medians follow whichever modes still carry the heat, so more scattering can raise them.", "By frequency, in steps of 50 cm⁻¹ from zero, the shares of the heat are 13, 31, 21, 14, 9, 4 and 3%, with 4% above 350. By branch, counted from the lowest at each wavevector, the first 6 carry 35, 20, 22, 7, 5 and 4%, and the other 12 together 8%.", "These are the 8 modes with the largest shares of the heat on this mesh of 2,057 wavevectors, each with its number of equivalent wavevectors, its frequency, speed and lifetime, and their joint share: branch 3 at q = (1/11, 0, 1/17), ×8, 71 cm⁻¹, 8.1 km/s, 21 ps, 3.1%; branch 1 at q = (1/11, 0, 1/17), ×8, 36 cm⁻¹, 4.0 km/s, 77 ps, 2.8%; branch 3 at q = (1/11, 0, 0), ×4, 44 cm⁻¹, 6.7 km/s, 32 ps, 2.0%; branch 3 at q = (0, 0, 1/17), ×2, 55 cm⁻¹, 8.9 km/s, 36 ps, 1.8%; branch 1 at q = (1/11, 0, 0), ×4, 27 cm⁻¹, 4.1 km/s, 78 ps, 1.8%; branch 1 at q = (1/11, 1/11, 1/17), ×8, 35 cm⁻¹, 3.5 km/s, 51 ps, 1.3%; branch 1 at q = (2/11, 1/11, 1/17), ×16, 54 cm⁻¹, 4.4 km/s, 19 ps, 1.2%; branch 3 at q = (1/11, 1/11, 1/17), ×8, 90 cm⁻¹, 7.8 km/s, 8.9 ps, 1.1%. The modes nearest Γ also stand for the longer waves that the mesh misses, so their shares, and those of the lowest frequencies, depend on the mesh.", "It would be 5% higher without four-phonon scattering, 2% higher with one isotope of each element, and the same by relaxation times, which treat every collision as resisting the flow. Tunnelling between modes gives 1% of it, or 0.23 W/(m K), which is left out of the shares of the heat above. Tunnelling isn't calculated again for any figure in grains, with one isotope or without four-phonon scattering. Our own correction for the longest sound waves, which phono3py's mesh samples poorly, gives 8% of the conductivity. In grains of 100 nm, whose walls scatter every phonon, it is 11.5 W/(m K), or 71% as much.", "A separate calculation of its harmonic spectrum, by frozen waves, found no imaginary mode at its own wavevectors.", "The remaining notes are on the crystal's structure and ground state.", "The crystal's relaxation moved far from the starting structure.", "The crystal's relaxation began in space group P2_1/c with 12 atoms in the primitive cell, and ended within 0.03 Å of the higher symmetry of space group P4_2/mnm.", "Learned potentials relaxed some other structures of this formula and put them higher, and DFT didn't calculate them, so one may still be lower.", "The crystal comes out as a metal with its U, which suits insulators: a U favours moments, and an order of charges or orbitals that would open a gap can be missed.", "A U works against bonds between atoms of Mo or W, and favours moments in their place: in our tests with r²SCAN, it removed the pairs of MoO₂'s measured structure, and took the real La₂Mo₂O₇ from 9 to 67 meV per atom above the hull. Here such atoms have moments and lie near enough to bond, so those moments, the structure and any gap may be false, and the crystal may seem more stable than it is."]}, "run_times": {"this_property": ["Drawing of randomly displaced supercells: 1 s on 4 vCPUs (AMD EPYC).", "r²SCAN+U single point, 58 runs (spin-polarised): from 58 s (36 atoms, 54 k-points) to 19 min (60 atoms, 72 k-points) on 16 vCPUs, summing to 4.8 h.", "phono3py and FourPhonon, phonon Boltzmann transport with three-phonon scattering and randomly sampled four-phonon processes, after a fit of force constants to given forces (6 atoms, 2,057 three-phonon q-points): 3.3 min on 16 vCPUs (Intel Xeon).", "Together these used 78 vCPU-hours."]}}